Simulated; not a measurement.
{"formula": "AlAs", "space_group": "F-43m", "property": "the band gap in LAK, TASK, mTASK or HLE17, semilocal stand-ins for a hybrid", "method": {"name": "a meta-GGA made for gaps, starting from the crystal as relaxed in r²SCAN", "program": "VASP 6.6.1", "settings": {"functional": "LAK"}, "run_in": "LAK", "in_general": "Each meta-GGA is self-consistent on the ground state's structure and magnetic order, without spin–orbit coupling. In our tests against measured gaps, mean errors for s–p semiconductors and wide-gap insulators were: TASK +0.1 and −0.5 eV, mTASK +0.4 and +0.5, LAK −0.2 and −2.4, HLE17 −0.3 and −1.7, and r²SCAN −0.6 and −2.5. All were low for oxides with empty d shells, and TASK averaged −0.7 in oxides and fluorides. VASP gives the levels, and our own scripts find the band edges. Any check in GPAW calls Libxc through a wrapper of our own for LAK and HLE17, and makes some of its PAW files afresh."}, "structure": {"cell": {"a": 5.678}, "sites": [["Al", "4a", 0, 0, 0], ["As", "4c", 0.25, 0.25, 0.25]], "relaxed_in": "r²SCAN", "starting_structure": "a measured one from the Crystallography Open Database"}, "values": {"band_gap_in_LAK_in_eV": 2.16, "excess_of_the_least_direct_gap_over_the_band_gap_in_LAK_in_eV": 0.95}, "notes_on_the_results": {"notes": ["Band gap in LAK, by VASP, on the structure that r²SCAN gave: 2.16 eV, indirect, from Γ to X. The least direct gap is 3.11 eV, at Γ.", "Band gap in r²SCAN itself, by our DFT code in the ground state: 1.81 eV, indirect, from Γ to X."]}, "run_times": {"this_calculation": ["VASP, LAK ground state and band-edge search (2 atoms, 6×6×6 k-mesh): 30 s on 16 vCPUs (AMD EPYC)."]}}